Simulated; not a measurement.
{"material": "amorphous Si₂₁Sb₁₅Te₆₄", "nominal_atomic_percent": {"Sb": 15.0, "Si": 21.0, "Te": 64.0}, "how_its_cells_were_made": "A learned potential (a NEP) cooled 6 melts of about 100 atoms (starting temperature 1200 K) at 0.7 K/ps, under 0.3 GPa, and another, PET-MAD, annealed them. VASP, in r²SCAN+rVV10 without spin, then relaxed each glass's atoms and volume at 0 K. The melts were cooled under a load, which was chosen to bring six trial glasses near their measured densities. So fast a quench leaves more disorder than a real glass has, and the composition may really crystallise or unmix.", "cell": "Number 6 of 6. One cell's values scatter about the glass's.", "atoms_in_the_cell": {"Sb": 14, "Si": 21, "Te": 63}, "structure": {"method": "A learned potential's quench, last relaxed in r²SCAN+rVV10 by our DFT code.", "cubic_cell_side_angstrom": 15.161, "positions_angstrom": {"Sb": [[4.04, 3.06, 12.98], [13.12, 10.7, 7.17], [6.27, 5.22, 5.62], [9.36, 2.65, 1.68], [8.16, 7.86, 8.82], [10.0, 2.27, 12.94], [7.39, 15.13, 8.36], [11.07, 1.26, 7.93], [2.16, 7.19, 8.08], [2.16, 6.46, 14.77], [4.78, 10.13, 6.72], [5.51, 8.31, 2.93], [13.66, 6.54, 10.14], [0.21, 3.57, 11.29]], "Si": [[14.52, 2.75, 3.99], [9.37, 10.29, 0.89], [10.06, 4.95, 10.17], [8.2, 3.83, 9.26], [9.95, 6.24, 12.1], [2.15, 11.29, 12.88], [11.87, 1.84, 1.27], [9.58, 12.98, 13.33], [5.17, 14.52, 5.87], [5.9, 11.56, 13.83], [2.23, 10.16, 2.55], [12.12, 7.52, 2.06], [11.54, 12.34, 10.04], [12.78, 3.56, 2.63], [4.81, 4.56, 1.15], [2.2, 12.68, 14.82], [1.53, 14.89, 11.95], [9.81, 14.07, 1.98], [13.84, 1.29, 5.68], [2.15, 0.93, 4.37], [13.96, 9.53, 3.73]], "Te": [[12.63, 2.2, 14.09], [11.58, 3.04, 10.75], [8.87, 4.75, 13.83], [3.76, 13.02, 7.43], [10.99, 11.2, 14.37], [8.6, 6.82, 5.49], [4.08, 14.68, 3.61], [11.64, 0.12, 5.37], [2.67, 4.07, 10.02], [13.35, 13.17, 8.52], [14.65, 7.09, 7.34], [8.47, 0.55, 3.36], [2.56, 5.23, 2.1], [9.34, 12.16, 8.81], [2.21, 9.97, 7.96], [4.38, 10.22, 12.33], [0.7, 14.64, 14.31], [11.3, 14.13, 11.84], [9.41, 11.76, 2.97], [2.13, 6.66, 10.9], [7.37, 13.37, 5.82], [13.5, 5.55, 1.22], [5.32, 1.51, 7.15], [0.79, 15.1, 6.24], [11.34, 6.3, 8.47], [1.35, 3.35, 13.89], [5.55, 13.27, 9.53], [10.61, 4.24, 3.7], [13.34, 2.91, 7.55], [3.84, 0.58, 11.59], [14.48, 9.49, 10.49], [7.31, 2.02, 10.74], [11.77, 9.94, 10.8], [9.03, 3.05, 7.0], [5.81, 9.34, 9.22], [0.47, 9.41, 13.12], [4.65, 13.36, 15.1], [4.44, 10.94, 3.48], [8.54, 14.55, 15.0], [7.59, 9.24, 4.66], [6.76, 5.14, 2.65], [4.99, 2.18, 0.38], [7.56, 12.23, 12.01], [6.37, 5.57, 8.9], [0.73, 1.43, 2.35], [1.08, 8.55, 4.11], [14.94, 0.87, 10.55], [8.43, 8.2, 11.67], [4.3, 7.23, 5.36], [7.01, 9.73, 0.08], [13.69, 11.85, 4.65], [12.3, 14.59, 1.89], [10.26, 10.39, 6.88], [0.74, 4.35, 5.47], [3.2, 3.16, 4.92], [4.92, 6.09, 14.26], [13.48, 9.49, 1.26], [9.76, 7.76, 1.14], [1.52, 12.62, 10.83], [3.01, 9.18, 0.39], [0.93, 12.22, 1.86], [12.28, 6.84, 12.77], [12.25, 7.84, 4.58]]}}, "density": {"method": "The volume that VASP's r²SCAN+rVV10 gave after the learned potential's quench.", "known_error": "It was about 4% under the measured density in 32 chalcogenide glasses and films.", "g_per_cm3": 4.92}, "thermal_conductivity": {"method": "Calculated by the harmonic theory of Allen and Feldman, in r²SCAN+rVV10 without spin, by our plane-wave PAW DFT code. That relaxed the cell's atoms again at its volume, to 0.003 eV/Å, and found its force constants by perturbation theory, at 300 eV and Γ. They were interpolated to 4×4×4 wavevectors, with the long-ranged forces of the Born charges. A mode's diffusivity sums its couplings to the others by the heat flux, and we gave that sum's delta function a Gaussian's standard deviation of 0.31 meV, which is four spacings of the lower half of the modes. The modes have Bose–Einstein statistics, and the structure is frozen at every temperature. Anharmonicity, the long free paths of sound waves, any electrons' heat and a film's interfaces are left out.", "known_error": "It usually reads low, and it failed its check on changes. For about 35 chalcogenide glasses and films at room temperature, it gave a median of about 0.75 of the measured value, and 0.6 to 1.15 for eight in ten. Most bulk selenides read about 0.7, as did Ge₂Sb₂Te₅, the best-measured film, while one laboratory's films and two Te-rich glasses mostly read high. It followed the changes among bulk Ge–Ga–Se glasses, but among like tellurides it did worse than assuming none. Other temperatures are unchecked, and many such glasses soften or crystallise below 600 K.", "at_300_k_w_per_m_k": 0.121, "along_x_y_and_z_at_300_k_w_per_m_k": [0.119, 0.121, 0.122], "by_temperature_w_per_m_k": {"100 K": 0.112, "150 K": 0.117, "200 K": 0.119, "250 K": 0.12, "300 K": 0.121, "400 K": 0.121, "500 K": 0.122, "600 K": 0.122}}, "dielectric_response": {"method": "Perturbation theory in r²SCAN+rVV10 by our DFT code, on one shifted k-point, with the ions' part from the harmonic modes at Γ. One soft mode can dominate that part in a cell.", "known_error": "These weren't checked against measurements, and defect levels in a quenched cell's gap can inflate them. In 99 chalcogenide cells the electronic constant was a median 6% above that of a method in VASP, and the static one 9%. In this cell, the program warned that the k-points may be too few for this response.", "electronic_dielectric_constant": 11.1, "static_dielectric_constant": 17.9, "mean_born_charges_e": {"Sb": 2.65, "Si": 1.88, "Te": -1.21}}, "run_times": ["r²SCAN+rVV10 relaxation, perturbation theory with a field and Allen–Feldman sums in our DFT code (98 atoms): 1,140 s on 16 vCPUs (AMD EPYC)."]}